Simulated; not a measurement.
{"formula": "Sr5CaAl2O8F2", "space_group": "Fmm2", "property": "point defect", "of": {"defect": "Li on Ca's site"}, "method": {"name": "r²SCAN supercell at one k-point, searched from several starting structures in PBEsol, corrected for its size, and set against HSE06's band edges", "program": "VASP 6.6.1, with our DFT code for the band edges and the permittivity, and pydefect 0.10.1 for the correction", "known_error": "Twenty-four acceptors' levels were 0.26 eV from measured ones on average, and mostly too deep, and localised holes were up to 0.8 eV too deep; formation energies were 0.5 eV off for Schottky and Frenkel pairs, nearly all in halides, and a like calculation of neutral oxygen vacancies was 0.8 eV off."}, "notes": ["Charges from +1 to −1 were calculated, in a supercell of 72 atoms whose images lie 9.5 Å apart. There, at one mean-value k-point, away from Γ, VASP relaxed nine defect structures with PBEsol, and then, with r²SCAN, the best at each charge that the defect held. A relaxation stops, often at its first step in the second functional, once it is predicted to gain under 4 meV more in the first or 8 meV in the second, and that gain is counted. One that runs out of steps may have up to 50 meV left. The size correction (after Kumagai and Oba) uses a static permittivity of 16.1 to 17.1 by axis.", "The remaining notes are on the crystal's structure and ground state.", "The gap in r²SCAN is typically 20 to 30% too narrow, by our tests."], "caution": "Some of these results are doubtful; see the notes after them.", "structure": {"cell": {"a": 9.514, "b": 11.077, "c": 9.41}, "sites": [["Sr", "4a", 0, 0, 0], ["Sr", "8b", 0.25, 0.25, 0.0903], ["Sr", "8d", 0.1678, 0, 0.3359], ["Ca", "4a", 0, 0, 0.6623], ["Al", "8c", 0, 0.2497, 0.3366], ["O", "8c", 0, 0.1471, 0.4831], ["O", "8c", 0, 0.1466, 0.1934], ["O", "16e", 0.1418, 0.1473, 0.8327], ["F", "8d", 0.2441, 0, 0.5872]], "relaxed_in": "r²SCAN", "starting_structure": "a calculated one from the Materials Project"}, "values": {"host_band_gap_eV": 5.99, "stable_charges": [0, -1], "further_charges_may_be_stable": true, "transition_levels": [{"charges": "0/-1", "above_valence_band_eV": 1.13, "below_conduction_band_eV": 4.86, "kind": "hole localised at the defect"}], "formation_energy_with_fermi_level_at_valence_band_top_eV": {"+1": 1.31, "0": 1.28, "-1": 2.41}, "formation_energy_with_fermi_level_in_mid_gap_eV": -0.59, "growth_for_these_energies": {"favours_the_defect": "most", "chemical_potentials_from_elements_at_0_K_eV": {"Li": -2.67, "Ca": -5.34}, "in_equilibrium_with": ["the phases into which the crystal would decompose, in its place", "O₂ gas at 1000 K and 1 bar", "solid CaO from the Materials Project", "solid SrF₂ from the Materials Project", "solid Sr₂Al₃O₆F (structure by analogy)", "solid Sr₃AlO₄F from the Materials Project", "solid LiAlO₂ from the Materials Project"]}, "unpaired_electrons": {"0": 1, "-1": 0}, "capture_of_a_carrier": {"charge_before": 0, "captures": "electron", "zero_phonon_line_eV": 4.86, "relaxation_energy_eV": 1.45, "mean_phonon_energy_meV": 51, "huang_rhys_factor": 28.3, "classical_barrier_to_nonradiative_capture_eV": 2.0, "emission_peak_if_radiative_eV": 3.41, "emission_width_at_300_K_eV": 0.74}}, "ground_state": {"method": "r²SCAN", "program": "our DFT code", "energy_above_hull_meV_per_atom": 9, "magnetic_order": "none"}, "notes_on_the_results": {"notes": ["Aligned by the mean electrostatic potential, HSE06's valence-band top lies 0.77 eV below r²SCAN's, and its conduction-band bottom 0.08 eV above r²SCAN's, whose gap is 5.14 eV with the supercell's settings. Unless it is said below, a deep level stays put while those edges move, so its depth changes by that edge's shift.", "At the level (0/−1) the hole is localised on a pair of O that were 2.99 Å apart. Its energy is taken from the orbital that it empties, in the distorted cell with that orbital filled, since r²SCAN would spread it out, and moves with the valence-band top from r²SCAN to HSE06. It isn't known whether the defect can turn positive, since no starting structure put a second hole into the first one's distortion.", "At a charge of −1, it has 2 O at 1.99 Å and 2 F at 2.31 Å, where Ca had 6 O at 2.35 to 2.66 Å and 2 F at 2.43 Å (of which 4 O are now 3.22 Å away), and lies 0.6 Å off the site. At a charge of 0 the defect has the localised hole. It is shared by two O, which close from 2.99 to 2.45 Å and hold 44% of its orbital each.", "At a charge of +1 it or the atoms near it can rearrange, but the best such structure that was found misses being stable by 0.04 eV where it comes nearest: it has 3 O at 1.91 to 2.30 Å and 1 F at 2.62 Å, where Ca had 6 O at 2.35 to 2.66 Å and 2 F at 2.43 Å (of which 3 O are now 3.31 to 3.34 Å away and 1 F is now 2.63 Å away), and lies 0.8 Å off the site, and 2 O atoms have moved 0.7 to 0.8 Å off their sites, and two O have formed a bond of 1.52 Å.", "These energies put the crystal 9 meV per atom above its competing phases of other formulas, which is within the functional's error, so it is taken as level with them, which narrows the chemical potentials' range or fixes them.", "At a charge of 0 the defect can capture an electron from the conduction-band bottom, which frees 4.86 eV. The atoms then move, by 3.1 amu^½ Å in mass-weighted distance, and give 1.45 eV to phonons, so the emission peaks at 3.41 eV. Of that relaxation, 0.45 eV is the correction for the cell's size, mostly for the ions' polarisation beyond it. The motion and its forces are only those within the cell. By the forces that set off that motion, the phonons' mean energy is 51 meV, and so the Huang–Rhys factor is 28. That makes the band 0.64 eV wide at half its height in the cold, and 0.74 eV at 300 K. The two states' parabolas cross 2.0 eV up, which is the classical barrier to capture without light. Any error in HSE06's gap passes into these energies. Stiff modes rule the phonons' mean energy, so the Huang–Rhys factor is a lower bound. In our tests in GaN, this method's emission peaks were 0.15 to 0.9 eV too low.", "By this method a hole also traps itself in the perfect crystal, by 0.77 eV, so no more than the rest of its depth binds it to the defect.", "F₂ and O₂ are taken as no richer than at 1000 K and 1 bar, and all else is at 0 K. With the Fermi level less than 3.58 eV below the conduction-band bottom its energy is below zero, so it would form until it had pushed the Fermi level back.", "Only the nearest neighbours are listed, so longer bonds may be left out. HSE06 often makes so wide a gap too narrow, by a few tenths of an eV or, in the widest, by over 2 eV, so levels may lie further from one edge or both than is given, and one just inside the true gap may be missed. The edges' error also passes into the formation energies of charged states, and of those with a shallow or localised carrier."]}, "run_times": {"this_property": ["Our DFT code, r²SCAN single point (18 atoms, 36 k-points): 14 s on 4 vCPUs (Intel Xeon).", "Our DFT code, HSE06 single point with band energies (18 atoms, 3×3×3 k-mesh, bands at 2 k-points): 69 s on 16 vCPUs (Intel Xeon).", "Our DFT code, r²SCAN single point with band energies (18 atoms, 75 k-points, bands at 4 k-points): 16 s on 4 vCPUs (Intel Xeon).", "Our DFT code, r²SCAN DFPT Γ-point phonons, permittivity and Born charges with their ground state (18 atoms, 36 k-points, further k-points of its own for the field's response): 35 s on 16 vCPUs (AMD EPYC).", "pydefect, finite-size charge corrections, 16 runs: 2 to 3 s each on 4 vCPUs (AMD EPYC), summing to 40 s.", "Its runs, timed or not, include those on the perfect crystal, and any on an element, but not those behind its hull of competing phases."]}}